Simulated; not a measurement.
{"material": "amorphous Ge₄₃Si₂₁S₃₆", "nominal_atomic_percent": {"Ge": 43.0, "S": 36.0, "Si": 21.0}, "how_its_cells_were_made": "A learned potential (a NEP) cooled 6 melts of about 100 atoms (starting temperature 1200 K) at 0.7 K/ps, under 0.3 GPa, and another, PET-MAD, annealed them. VASP, in r²SCAN+rVV10 without spin, then relaxed each glass's atoms and volume at 0 K. The melts were cooled under a load, which was chosen to bring six trial glasses near their measured densities. So fast a quench leaves more disorder than a real glass has, and the composition may really crystallise or unmix.", "cell": "Number 5 of 6. One cell's values scatter about the glass's.", "atoms_in_the_cell": {"Ge": 43, "S": 36, "Si": 21}, "structure": {"method": "A learned potential's quench, last relaxed in r²SCAN+rVV10 by our DFT code.", "cubic_cell_side_angstrom": 13.588, "positions_angstrom": {"Ge": [[6.37, 11.88, 10.54], [6.26, 9.28, 1.09], [8.71, 11.37, 10.75], [0.23, 2.24, 12.14], [4.35, 3.32, 11.78], [3.72, 6.58, 13.55], [0.41, 9.91, 0.88], [3.24, 1.06, 2.08], [2.55, 8.11, 12.05], [11.53, 2.96, 12.83], [2.66, 7.96, 9.6], [6.52, 8.44, 12.37], [1.69, 11.59, 11.1], [9.6, 5.64, 1.66], [10.11, 8.19, 1.7], [5.71, 6.13, 12.21], [10.33, 8.88, 12.97], [3.35, 0.99, 11.71], [5.28, 9.7, 10.67], [11.96, 9.88, 2.33], [3.85, 3.06, 0.69], [4.38, 10.89, 0.86], [6.01, 12.76, 8.31], [0.18, 5.68, 0.15], [4.8, 7.52, 1.9], [10.99, 12.1, 3.29], [11.33, 5.31, 13.41], [7.36, 13.44, 1.79], [9.1, 11.76, 1.67], [3.51, 10.32, 12.19], [5.08, 13.27, 0.91], [9.83, 11.25, 12.96], [5.1, 7.91, 8.77], [5.46, 13.5, 12.12], [2.32, 5.01, 1.22], [7.58, 5.01, 13.55], [0.4, 12.11, 13.15], [1.75, 0.68, 13.56], [0.35, 8.03, 12.92], [11.08, 0.98, 0.56], [11.68, 12.76, 12.54], [12.76, 10.36, 10.04], [2.32, 0.0, 9.85]], "S": [[7.32, 0.96, 7.93], [9.78, 12.65, 9.25], [12.08, 0.44, 2.42], [5.58, 11.97, 4.12], [4.21, 4.8, 4.52], [6.5, 2.0, 11.67], [9.05, 6.16, 10.75], [8.52, 12.91, 5.26], [6.01, 3.95, 1.6], [13.21, 11.49, 6.26], [1.59, 11.48, 3.53], [2.85, 12.6, 6.35], [11.84, 4.74, 9.72], [8.95, 9.36, 9.72], [1.15, 3.24, 8.68], [9.8, 2.46, 11.4], [11.8, 4.79, 3.45], [12.88, 8.67, 4.05], [5.9, 1.86, 4.64], [6.62, 4.2, 7.07], [8.77, 1.64, 1.03], [7.3, 6.08, 4.1], [12.39, 0.67, 8.86], [4.03, 2.11, 7.56], [1.09, 5.85, 5.09], [9.7, 5.68, 6.29], [0.82, 6.71, 8.92], [6.6, 10.8, 7.27], [1.25, 2.91, 3.75], [3.15, 8.33, 3.23], [1.99, 9.23, 6.15], [9.04, 2.94, 4.65], [1.15, 4.46, 11.83], [5.54, 5.94, 10.0], [8.07, 9.43, 4.52], [12.3, 3.29, 6.27]], "Si": [[8.01, 4.61, 5.51], [1.38, 10.06, 9.25], [2.27, 4.83, 3.62], [0.52, 1.53, 9.81], [3.76, 0.01, 7.97], [6.92, 0.08, 4.09], [1.54, 11.08, 7.16], [8.26, 9.65, 2.35], [11.18, 6.23, 11.15], [2.47, 10.06, 2.15], [10.71, 4.17, 5.17], [0.54, 10.14, 4.86], [0.36, 4.88, 9.81], [12.12, 8.42, 11.47], [7.2, 11.22, 5.29], [11.69, 12.67, 10.13], [5.55, 5.52, 3.04], [8.67, 8.16, 11.46], [8.2, 2.75, 12.77], [6.02, 2.16, 6.78], [13.43, 4.17, 4.7]]}}, "density": {"method": "The volume that VASP's r²SCAN+rVV10 gave after the learned potential's quench.", "known_error": "It was about 4% under the measured density in 32 chalcogenide glasses and films.", "g_per_cm3": 3.22}, "thermal_conductivity": {"method": "Calculated by the harmonic theory of Allen and Feldman, in r²SCAN+rVV10 without spin, by our plane-wave PAW DFT code. That relaxed the cell's atoms again at its volume, to 0.003 eV/Å, and found its force constants by perturbation theory, at 300 eV and Γ. They were interpolated to 4×4×4 wavevectors. The long-ranged forces of the Born charges are left out in this cell, and the levels there are smeared by 0.05 eV. A mode's diffusivity sums its couplings to the others by the heat flux, and we gave that sum's delta function a Gaussian's standard deviation of 0.69 meV, which is four spacings of the lower half of the modes. The modes have Bose–Einstein statistics, and the structure is frozen at every temperature. Anharmonicity, the long free paths of sound waves, any electrons' heat and a film's interfaces are left out.", "known_error": "It usually reads low, and it failed its check on changes. For about 35 chalcogenide glasses and films at room temperature, it gave a median of about 0.75 of the measured value, and 0.6 to 1.15 for eight in ten. Most bulk selenides read about 0.7, as did Ge₂Sb₂Te₅, the best-measured film, while one laboratory's films and two Te-rich glasses mostly read high. It followed the changes among bulk Ge–Ga–Se glasses, but among like tellurides it did worse than assuming none. Other temperatures are unchecked, and many such glasses soften or crystallise below 600 K.", "at_300_k_w_per_m_k": 0.263, "along_x_y_and_z_at_300_k_w_per_m_k": [0.358, 0.253, 0.178], "by_temperature_w_per_m_k": {"100 K": 0.208, "150 K": 0.237, "200 K": 0.251, "250 K": 0.258, "300 K": 0.263, "400 K": 0.268, "500 K": 0.27, "600 K": 0.272}, "notes_on_the_results": {"cautions": ["Its response to a field was very uneven, or off by over 10% by the program's estimate, so it was run again without the field."]}}, "run_times": ["r²SCAN+rVV10 relaxation, perturbation theory with a field and Allen–Feldman sums in our DFT code (100 atoms): 495 s on 16 vCPUs (AMD EPYC).", "r²SCAN+rVV10 relaxation, perturbation theory and Allen–Feldman sums in our DFT code (100 atoms): 515 s on 16 vCPUs (AMD EPYC)."]}